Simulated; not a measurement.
{"formula": "Na3CeI6", "space_group": "C2", "property": "band gap", "method": {"name": "HSE06, without phonons or spin–orbit coupling", "program": "dft", "known_error": "We have no test on such magnets, and in our tests on 44 magnetic insulators of 3d metals HSE06 missed the measured gap by 0.7 eV on average."}, "notes": ["The least direct gap is taken within one spin.", "Spin–orbit coupling, which is left out, may narrow this gap.", "In our tests on 207 iodides, it took 0.2 eV off the gap in the median, and up to 0.5.", "Coordinates of k are in the reciprocal axes of the conventional cell.", "The remaining notes are on the crystal's structure and ground state.", "r²SCAN+U can choose the wrong magnetic order, or give one to a crystal that really has none."], "caution": "The crystal's structure or ground state is in some doubt; see the notes after the results.", "structure": {"cell": {"a": 7.965, "b": 13.713, "c": 7.917, "beta": 109.85}, "sites": [["Na", "2a", 0, 0, 0], ["Na", "2a", 0, 0.3342, 0], ["Na", "2b", 0, 0.8351, 0.5], ["Ce", "2a", 0, 0.6652, 0], ["I", "4c", 0.2402, 0.8294, 0.2463], ["I", "4c", 0.2445, 0.6695, 0.7585], ["I", "4c", 0.2474, 0.5017, 0.2415]], "relaxed_in": "r²SCAN+U (U = 1 eV on Ce)", "starting_structure": "a guess, made by putting other elements into another crystal's structure, and relaxing or resizing it with learned potentials"}, "values": {"band_gap_eV": 4.3, "gap_type": "between opposite spins", "valence_top_at": "Γ", "conduction_bottom_at": "zone-boundary point k = (0, 1, 0.5)", "least_direct_gap_eV": 4.33, "least_direct_gap_at": "zone-boundary point k = (0, 1, 0)", "band_gap_with_spin_orbit_eV": null, "sizes_of_the_largest_moments_within_atomic_spheres_μB": {"Ce": 1.01}}, "ground_state": {"method": "r²SCAN+U", "program": "dft", "energy_above_hull_meV_per_atom": 5, "band_gap_eV": 2.11, "band_gap_with_spin_orbit_eV": 2.04, "magnetic_order": "ferromagnetic", "kind_of_order_is_decided_in_this_method": false}, "notes_on_the_results": {"notes": ["The valence top is in the minority spin, and the conduction bottom in the other.", "HSE06 was started in more than one way, since it can stay in whichever state of an open shell it begins with.", "The run that is given began from a filling of the orbitals that a search in PBEsol+U had found, with a U on the d or f orbitals in its semilocal first stage alone.", "It ends 16 meV per atom below the state that HSE06 reaches from r²SCAN+U's moments alone, on the same structure.", "HSE06 with spin–orbit coupling isn't set up here for magnets. The change that the coupling makes in r²SCAN+U would leave a gap of 4.22 eV, but what it does to this partly filled shell there needn't hold in HSE06.", "The remaining notes are on the crystal's structure and ground state.", "The magnetic order is undecided, since the lowest states are too close to rank with confidence. The spins lie 7.9 Å or more apart and hardly couple, so they would be paramagnetic at all but the lowest temperatures."]}, "run_times": {"this_property": ["HSE06 single point with band energies, 2 runs (10 atoms, 3×3×3 k-mesh, bands at 8 k-points, spin-polarised): 13 to 14 min each on 16 vCPUs (Intel Xeon).", "PBEsol+U single point, 2 runs (10 atoms, 8 k-points, spin-polarised): 39 to 81 s each on 4 vCPUs (Intel Xeon).", "PBEsol+U single point (10 atoms, 8 k-points, spin-polarised): 12 s on 16 vCPUs (Intel Xeon).", "PBEsol+U search for the lowest filling of the orbitals (10 atoms, 8 k-points, spin-polarised, light settings): 1.8 min on 4 vCPUs (Intel Xeon).", "Together these used 7.5 vCPU-hours."]}}